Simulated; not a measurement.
{"formula": "C20H18N2O2S2", "space_group": "P-1", "property": "orbital make-up of the electronic states", "method": {"name": "r²SCAN+rVV10, with Löwdin's projections of the states", "program": "our DFT code", "known_error": "In our tests on 61 crystals, our DFT code and VASP agreed within 0.05 eV on a centre and 1 point on a share nine times in ten, but another choice of orbitals often changes a share by 10 to 60% of itself, and typically moves a centre by 0.1 eV, or by 0.3 for an early metal's d and 0.7 for a metal's p."}, "notes": ["Our DFT code projects the states on free atoms' orbitals, made orthogonal by Löwdin's method, and our own script averages over energy, so counts and shares are approximate.", "A shell's centre is the mean energy of the middle 80% of its filled states, over all its element's atoms, and its marks are the means around their 10% and 90% points. Its count includes its share of the bonds, so a formally empty shell has one too.", "Energies are from the valence-band top, and states are counted down to −12 eV. A shell may have gaps between its marks, so its centre is a mean and needn't be a level. Weight in a distant band can pull a mark far out, and the centre too.", "The shares of the highest filled and the lowest empty state are means over any states that are degenerate with them. Those within 0.3 eV can differ, since a flatter band nearby can outweigh that state.", "The rest of the states lies in shells that aren't named, such as most elements' outer s, or in no orbital, as between the atoms."], "caution": "Some of these results are doubtful; see the notes after them.", "values": {"filled_shells": {"C 2p": {"electrons_per_atom": 2.7, "centre_eV": -5.49, "lower_mark_eV": -9.7, "upper_mark_eV": -1.6}, "H 1s": {"electrons_per_atom": 0.6, "centre_eV": -6.3, "lower_mark_eV": -10.0, "upper_mark_eV": -3.7}, "O 2p": {"electrons_per_atom": 4.6, "centre_eV": -3.67, "lower_mark_eV": -6.9, "upper_mark_eV": -1.2}, "N 2p": {"electrons_per_atom": 3.5, "centre_eV": -6.54, "lower_mark_eV": -10.9, "upper_mark_eV": -1.3}, "S 3p": {"electrons_per_atom": 3.8, "centre_eV": -3.29, "lower_mark_eV": -6.8, "upper_mark_eV": -0.5}}, "shares_within_0.3_eV_of_the_valence_band_top_percent": {"C 2p": 50, "S 3p": 29, "N 2p": 9, "O 2p": 9, "H 1s": 2, "the rest": 1}, "shares_within_0.3_eV_of_the_conduction_band_bottom_percent": {"C 2p": 55, "O 2p": 23, "N 2p": 16, "S 3p": 2, "the rest": 3}, "shares_of_the_highest_filled_state_percent": {"C 2p": 45, "S 3p": 43, "N 2p": 7, "H 1s": 2, "O 2p": 1, "the rest": 1}, "shares_of_the_lowest_empty_state_percent": {"C 2p": 55, "N 2p": 20, "O 2p": 18, "S 3p": 3, "the rest": 3}}, "structure": {"cell": {"a": 3.771, "b": 9.304, "c": 11.843, "alpha": 94.24, "beta": 97.56, "gamma": 96.13}, "sites": [["C", "2i", 0.0056, 0.4069, 0.3556], ["C", "2i", 0.0324, 0.2858, 0.282], ["C", "2i", 0.03, 0.9149, 0.594], ["C", "2i", 0.1118, 0.5452, 0.327], ["C", "2i", 0.1642, 0.3033, 0.1774], ["C", "2i", 0.195, 0.1436, 0.5029], ["C", "2i", 0.2427, 0.0638, 0.6002], ["C", "2i", 0.2419, 0.5632, 0.224], ["C", "2i", 0.2633, 0.4436, 0.149], ["C", "2i", 0.3552, 0.2146, 0.9674], ["H", "2i", 0.0853, 0.6403, 0.3825], ["H", "2i", 0.1115, 0.609, 0.5668], ["H", "2i", 0.1548, 0.2734, 0.9216], ["H", "2i", 0.2567, 0.9206, 0.7549], ["H", "2i", 0.3496, 0.2493, 0.5072], ["H", "2i", 0.332, 0.6717, 0.2045], ["H", "2i", 0.3675, 0.4594, 0.0694], ["H", "2i", 0.3966, 0.1205, 0.9123], ["H", "2i", 0.3895, 0.7163, 0.0094], ["O", "2i", 0.4503, 0.1062, 0.6892], ["N", "2i", 0.0873, 0.8548, 0.693], ["S", "2i", 0.2048, 0.1445, 0.0924]], "relaxed_in": "r²SCAN+rVV10", "starting_structure": "a measured one from the Crystallography Open Database"}, "ground_state": {"method": "r²SCAN+rVV10", "program": "our DFT code", "energy_above_hull_meV_per_atom": 196, "magnetic_order": "none"}, "notes_on_the_results": {"notes": ["What a shell has below the lowest energy that is counted, as in the 2s bands of N, O and F, is left out, so its count can be short. That limit may run through a band here, so the marks and centres of N 2p may depend on it.", "The remaining notes are on the crystal's structure and ground state.", "In our tests on crystals of molecules, so narrow a gap in r²SCAN+rVV10 was typically 25 to 40% narrower than HSE06's, which may itself be too narrow."]}, "run_times": {"this_property": ["Our DFT code, r²SCAN+rVV10 single point with density of states (44 atoms, 63 k-points, 450-point k-mesh for the density of states): 78 s on 16 vCPUs (AMD EPYC)."]}}